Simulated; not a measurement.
{"formula": "Ba3Y2O6", "space_group": "I4/mmm", "property": "point defect", "of": {"defect": "Mg on Y's site"}, "method": {"name": "HSE06 supercell at one k-point, with the atoms held where r²SCAN left them after a search in PBEsol, and corrected for its size", "program": "VASP 6.6.1, with our DFT code for the band gap and the permittivities, and pydefect 0.10.1 for the correction", "known_error": "Only two deep acceptors' levels were checked, which were 0.06 and 0.13 eV deeper than measured; it binds localised holes less deeply than our study in r²SCAN, by up to 2 eV in the widest gaps."}, "notes": ["Charges from +3 to −1 were calculated, in a supercell of 55 atoms whose images lie 9.8 Å apart. There, at one mean-value k-point, away from Γ, VASP relaxed 16 defect structures with PBEsol, and then, with r²SCAN, the best at each charge that the defect held. A relaxation stops, often at its first step in the second functional, once it is predicted to gain under 4 meV more in the first or 8 meV in the second, and that gain is counted. One that runs out of steps may have up to 50 meV left. The size correction (after Kumagai and Oba) uses a static permittivity of 21 to 59 by axis.", "This Mg has no valence electron left to give once the defect's charge is −1, so at +1 the further holes are on the host's atoms. Only the nearest neighbours are listed, so longer bonds may be left out.", "The remaining notes are on the crystal's structure and ground state.", "The gap in r²SCAN is typically 20 to 30% too narrow, by our tests."], "caution": "Some of these results are doubtful; see the notes after them.", "structure": {"cell": {"a": 4.374, "c": 21.475}, "sites": [["Ba", "2a", 0, 0, 0], ["Ba", "4e", 0, 0, 0.1828], ["Y", "4e", 0, 0, 0.3987], ["O", "4e", 0, 0, 0.3001], ["O", "8g", 0, 0.5, 0.0826]], "relaxed_in": "r²SCAN", "starting_structure": "a calculated one from the Materials Project"}, "values": {"host_band_gap_eV": 3.99, "stable_charges": null, "transition_levels": [{"charges": "+1/-1", "above_valence_band_eV": null, "below_conduction_band_eV": null}]}, "ground_state": {"method": "r²SCAN", "program": "our DFT code", "energy_above_hull_meV_per_atom": 48, "magnetic_order": "none"}, "notes_on_the_results": {"notes": ["VASP then ran HSE06 on four of the defect's structures and on the perfect cell, with the atoms held. Those are the states that were stable in r²SCAN or might become so, and the hybrid hasn't tested any other charge. The valence-band top is the perfect cell's highest level, moved by r²SCAN's step from its k-point to the true top, and the gap of 4.0 eV is HSE06's by our DFT code.", "As the Fermi level rises through the gap, the defect's charge seems to go from +1 to −1. (+1/−1) isn't settled: at a charge of 0, the study in r²SCAN, with self-interaction taken out, traps its hole, and the hybrid binds it less than that study does, and by under 0.6 eV if at all, on a structure from that study. Whatever that state's energy, the charges +1 and −1 cross 0.82 eV above the valence-band top and 3.17 eV below the conduction-band bottom, so the acceptor level is at least that deep. The charge of +1 may not be stable at all, since the state at a charge of 0 may lie lower.", "Counting from the valence-band top, the study from r²SCAN's energies, in the same gap, has (+1/0) unsettled at 0.52 eV; (0/−1) at 0.91 eV. That study's energy at a charge of 0 isn't plain r²SCAN's, whose self-interaction tends to spread a carrier. The trapped hole's energy is taken from its orbital, as calculated in the same structure without that carrier.", "At a charge of −1, it has 5 O at 2.00 to 2.15 Å, where Y had 5 O at 2.12 to 2.22 Å. At a charge of +1, it has 5 O at 2.00 to 2.15 Å, where Y had 5 O at 2.12 to 2.22 Å, and 2 O atoms have moved 0.9 to 1.1 Å off their sites, and two O have formed a bond of 1.53 Å.", "At a charge of +1, HSE06 leaves a force of 0.7 eV/Å, net of any in the perfect cell, on an atom, so that state might gain up to some tenths of an eV by relaxing. With self-interaction taken out, the study in r²SCAN traps a hole 0.91 eV from the valence-band top, at a charge of 0. Methods can differ by half an eV or more on such a carrier, even on one structure.", "These further numbers aren't settled. A state at a charge of 0 isn't counted, since a carrier is bound less than in r²SCAN with its self-interaction taken out. If it is counted, then by HSE06's own states, at +1, 0 and −1, the metastable (0/−1) lies 0.57 eV above the valence-band top.", "HSE06 often makes so wide a gap too narrow, by a few tenths of an eV or, in the widest, by over 2 eV, so levels may lie further from one edge or both than is given, and one just inside the true gap may be missed.", "The remaining notes are on the crystal's structure and ground state.", "Learned potentials relaxed some other structures of this formula and put them higher, and DFT didn't calculate them, so one may still be lower."]}, "run_times": {"this_property": ["Our DFT code, r²SCAN single point (11 atoms, 64 k-points): 3 s on 4 vCPUs (AMD EPYC 9R45).", "Our DFT code, HSE06 single point (11 atoms, 64 k-points): 11 min on 16 vCPUs (AMD EPYC).", "Our DFT code, r²SCAN single point with band energies (11 atoms, 147 k-points, bands at 4 k-points): 9 s on 4 vCPUs (AMD EPYC).", "Our DFT code, r²SCAN DFPT Γ-point phonons, permittivity and Born charges with their ground state (11 atoms, 72 k-points, further k-points of its own for the field's response): 20 s on 16 vCPUs (AMD EPYC).", "pydefect, finite-size charge corrections, 29 runs: 2 to 4 s each on 4 vCPUs (AMD EPYC), summing to 84 s.", "Its runs, timed or not, include those on the perfect crystal, and the semilocal search for the defect's structures."]}}